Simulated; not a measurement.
{"formula": "MoNi15Zn4", "space_group": "P4/mmm", "property": "Bader charges", "method": {"name": "r²SCAN, with Bader's analysis of the density", "program": "our DFT code", "known_error": "In our tests on over 100 crystals, our DFT code's and VASP's mean charges of an element differed by 0.01 e in the median, and by about 0.3 e at most, in perchlorates, where our DFT code's match a calculation with all the electrons."}, "notes": ["Sites are numbered by element in the order of the structure's list, and are given only where an element's atoms differ by 0.05 e or more.", "A Bader charge is not an oxidation state: in a salt it's usually smaller, and in an alloy it also counts how the atoms share the space.", "Our own script averages the atoms' charges, and gives any maximum of the density on a bond between two like atoms of a non-metal or metalloid to those atoms.", "Electrons between the atoms, as in an electride, count as an atom's unless the density has a maximum there.", "The remaining notes are on the crystal's structure and ground state.", "r²SCAN can give a metal moments that are too large, or that the real one lacks, and can choose the wrong order."], "caution": "The crystal's structure or ground state is in some doubt; see the notes after the results.", "structure": {"cell": {"a": 3.549, "c": 17.656}, "sites": [["Mo", "1a", 0, 0, 0], ["Ni", "1c", 0.5, 0.5, 0], ["Ni", "2e", 0, 0.5, 0.5], ["Ni", "2h", 0.5, 0.5, 0.2012], ["Ni", "2h", 0.5, 0.5, 0.4004], ["Ni", "4i", 0, 0.5, 0.1004], ["Ni", "4i", 0, 0.5, 0.3011], ["Zn", "2g", 0, 0, 0.2027], ["Zn", "2g", 0, 0, 0.4007]], "relaxed_in": "r²SCAN", "starting_structure": "a calculated one from the Alexandria database"}, "values": {"mean_charges_e": {"Mo": 0.8, "Ni": -0.14, "Zn": 0.31}, "charges_of_unlike_sites_e": {"Ni1": -0.26, "Ni2": -0.11, "Ni3": -0.1, "Ni4": -0.11, "Ni5": -0.19, "Ni6": -0.1}, "mean_basin_volumes_Å3": {"Mo": 12.5, "Ni": 11.2, "Zn": 10.5}}, "ground_state": {"method": "r²SCAN", "program": "our DFT code", "energy_above_hull_meV_per_atom": 13, "magnetic_order": "antiferromagnetic", "kind_of_order_is_decided_in_this_method": false}, "notes_on_the_results": {"notes": ["The remaining notes are on the crystal's structure and ground state.", "The magnetic order is undecided, since the lowest states are too close to rank with confidence."]}, "run_times": {"this_property": ["Our DFT code, r²SCAN single point with Bader charges (40 atoms, 484 k-points, spin-polarised): 4.0 min on 16 vCPUs (AMD EPYC)."]}}